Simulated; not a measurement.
{"film": "amorphous In–Ga–Zn oxide (In:Ga:Zn = 2:1:3)", "defect": "an added O₂ molecule", "method": "Plane-wave PAW DFT in our DFT code, at the one k-point (¼, ¼, ¼) and at the film's own fixed lattice. r²SCAN found the structures, with the middle of a smooth cutoff at 330 eV in the searches and then at 540 eV. HSE06, DD-PBE0 and HISS are single points at those structures, at 510 eV. DD-PBE0 has 1/ε∞ = 0.26 of exact exchange, by the film's calculated ε∞, and HISS is a double range-separated hybrid. An even number of electrons was relaxed without spin, and then tested for a lower magnetic state in r²SCAN, but not in the hybrids. \"HSE06, relaxed\" is no single point, but has each structure converged again in HSE06. At each charge DFT relaxed starting structures about the site. Where a first round of those gave a form of the wanted sort, with an even number of electrons, a learned potential proposed more. The lowest form of that sort was taken, which needn't be the lowest in the cell. Where hops were searched, it then settled, step by step, into any lower minimum that it reaches with its charge kept, either over less than 0.2 eV or, if that minimum is no hop away, by a way no higher than its lowest hop. The film wasn't annealed about it. The two added O stay bonded: as a molecule at 0, a superoxide at −1 and a peroxide at −2. Unlike other even forms, the molecule was relaxed with spin, as a triplet, and has to keep at least 1.4 of its spin of 2 on its own atoms. Two separate added O may lie lower, and so may the charge −4, as two oxide ions. The first starts lay within about 3.5 Å of the chosen O, and were followed wherever they relaxed to. No dispersion correction was added, which would lower a molecule's energy in the film. Its turning and rattling are treated as harmonic vibrations, which is crude in a wide void. A formation energy has the Fermi level at the same method's conduction edge, counts O from ½O₂ at rest, and has Kumagai and Oba's correction for a charge's images. A level (q/q′) is the Fermi level at which those charges' lowest forms tie. Unless they say otherwise, levels are counted from the same method's conduction edge in the perfect cell, with its atoms at rest, so a positive one is in the band. The valence edge is that cell's highest filled level, and a level under it means that the holes would rather be in the band. Two charges' forms may lie at different places, and what is calculated from both then includes the energy of that move. A site that has no such form, as one that traps nothing, has no value. Two sites that lead to one form count once. Each quantity is over the sites that have it in all the methods shown, if there are at least four, and a method that lacks over a fifth of its sites isn't shown. Any groups are by the metals about the defect's anion, or for a level or a filling about the O that was taken out.", "film's_making": "The film is modelled by 7 cubic, periodic and stoichiometric cells of 162 atoms, with no surface and no hydrogen of their own. A learned potential cooled each from a melt, at 10 K/ps from 1,900 to 700 K, at no pressure. 3 more of this film's cells were dropped for beginning to crystallise. r²SCAN relaxed the cells to zero pressure, though a cube keeps a shear stress of about 1 GPa, and aged them: it put a vacancy (neutral, and +2) or a proton at each O, or a hydride beside each metal atom, relaxed, undid that and relaxed again, and kept any form that was over 0.04 eV lower with no O–O or metal–metal bond. A wider search can still find lower ones. A sputtered or ALD film isn't made so, and its structure may differ.", "known_errors": {"levels": "At 30 sites of ten such defects in three compositions, r²SCAN's search was repeated with up to twice the starts and other random shakes. Of their 55 forms, 51 kept their energy within 0.05 eV. The other four differed by 0.3 to 0.5 eV (20 to 35% of r²SCAN's mean gap), two each way, so a search can miss a lower form. In cells four times as large, relaxed again in r²SCAN at the lower cutoff and with no new search, 55 formation energies moved by 0.13 eV, and 39 levels by 0.12 (root mean squares; both about 9% of that gap). Those of charged added O, of two holes and of two trapped electrons moved by up to 0.5. At the same structures, 16 r²SCAN levels differed in VASP by 0.04 eV, and 47 formation energies by 0.08 (root mean squares; 3 and 6% of that gap). From each method's conduction edge, 27 two-electron levels of added O, and of N, F or Cl in an O's place, lay on average 0.60 eV higher in r²SCAN than in the RPA with G₀W₀'s edge, and 0.42 higher in HSE06 (20 and 14% of G₀W₀'s gap). DD-PBE0's and HISS's differed from the RPA's by 2 and 4% of it (root mean squares)."}, "lab_check": {"levels": "No energy or level of this defect in an amorphous film was compared with a measurement, so those and their trends with composition are unchecked. We found no sound measured energy of a peroxide of In, Ga or Zn. In crystals, the enthalpies of making Li₂O₂, SrO₂ and BaO₂ from their metals' oxides and O₂ were compared with measured ones, at 298 K and with r²SCAN's harmonic modes. HSE06's were too high by 0.29 eV for each added O (a root mean square; 49% of their size), which misses our bar of 0.2 eV, DD-PBE0's by 49%, HISS's by 41% and r²SCAN's by 27%. HSE06's changes between metals were off by 17% of the measured changes, within our bar of 50%. HSE06's gap of amorphous InGaZnO₄ is 21% under measured ones, and DD-PBE0's and HISS's are 8 to 9% over."}, "density_g/cm³": 6.06, "sites": "7 in 7 cells, each an O that was chosen beside its cell's widest void", "of_which_are_in_a_lower_form_of_their_cell,_to_which_the_defect_led,_and_needn't_be_typical": 1, "of_which_had_their_hops_searched,_and_so_could_settle_lower": 7, "mean_gap_eV": {"r²SCAN": 1.1, "HSE06": 2.21, "DD-PBE0": 3.0, "HISS": 3.11, "HSE06, relaxed": 2.27}, "sites_with_a_form_from_r²SCAN's_search,_by_charge": {"0": 7, "−1": 7, "−2": 7}, "sites_with_both_even_charges,_by_the_stablest_at_the_conduction_edge": {"r²SCAN": {"−2": 6, "−1": 1}, "HSE06": {"−2": 6, "−1": 1}, "DD-PBE0": {"−2": 7}, "HISS": {"−2": 7}, "HSE06, relaxed": {"−2": 7}}, "the level (0/−2) from the conduction edge, in eV": {"sites": 7, "mean": {"r²SCAN": -0.39, "HSE06": -0.67, "DD-PBE0": -1.02, "HISS": -1.16, "HSE06, relaxed": -0.68}, "standard_deviation": {"r²SCAN": 0.21, "HSE06": 0.26, "DD-PBE0": 0.27, "HISS": 0.3, "HSE06, relaxed": 0.25}, "least": {"r²SCAN": -0.75, "HSE06": -1.12, "DD-PBE0": -1.48, "HISS": -1.68, "HSE06, relaxed": -1.12}, "most": {"r²SCAN": -0.12, "HSE06": -0.34, "DD-PBE0": -0.68, "HISS": -0.76, "HSE06, relaxed": -0.37}}, "the level (0/−1) from the conduction edge, in eV": {"sites": 7, "mean": {"r²SCAN": -0.38, "HSE06": -0.72, "DD-PBE0": -1.08, "HISS": -1.25}, "standard_deviation": {"r²SCAN": 0.23, "HSE06": 0.3, "DD-PBE0": 0.3, "HISS": 0.34}, "least": {"r²SCAN": -0.66, "HSE06": -1.15, "DD-PBE0": -1.52, "HISS": -1.8}, "most": {"r²SCAN": 0.05, "HSE06": -0.17, "DD-PBE0": -0.52, "HISS": -0.69}}, "the level (−1/−2) from the conduction edge, in eV": {"sites": 7, "mean": {"r²SCAN": -0.4, "HSE06": -0.61, "DD-PBE0": -0.95, "HISS": -1.07}, "standard_deviation": {"r²SCAN": 0.28, "HSE06": 0.34, "DD-PBE0": 0.34, "HISS": 0.39}, "least": {"r²SCAN": -0.84, "HSE06": -1.09, "DD-PBE0": -1.44, "HISS": -1.57}, "most": {"r²SCAN": 0.1, "HSE06": 0.02, "DD-PBE0": -0.31, "HISS": -0.3}}, "the correlation energy U, which is the second electron's level less the first's, in eV": {"sites": 7, "mean": {"r²SCAN": -0.01, "HSE06": 0.12, "DD-PBE0": 0.13, "HISS": 0.19}, "standard_deviation": {"r²SCAN": 0.29, "HSE06": 0.36, "DD-PBE0": 0.36, "HISS": 0.44}, "least": {"r²SCAN": -0.46, "HSE06": -0.41, "DD-PBE0": -0.4, "HISS": -0.36}, "most": {"r²SCAN": 0.43, "HSE06": 0.72, "DD-PBE0": 0.74, "HISS": 0.93}}, "the formation energy at charge 0, in eV": {"sites": 7, "mean": {"r²SCAN": 0.99, "HSE06": 1.61, "DD-PBE0": 1.6, "HISS": 1.6, "HSE06, relaxed": 1.56}, "standard_deviation": {"r²SCAN": 0.48, "HSE06": 0.57, "DD-PBE0": 0.57, "HISS": 0.6, "HSE06, relaxed": 0.56}, "least": {"r²SCAN": 0.34, "HSE06": 0.75, "DD-PBE0": 0.73, "HISS": 0.67, "HSE06, relaxed": 0.74}, "most": {"r²SCAN": 1.84, "HSE06": 2.62, "DD-PBE0": 2.62, "HISS": 2.69, "HSE06, relaxed": 2.56}}, "the formation energy at charge −1, in eV": {"sites": 7, "mean": {"r²SCAN": 0.6, "HSE06": 0.89, "DD-PBE0": 0.52, "HISS": 0.35}, "standard_deviation": {"r²SCAN": 0.34, "HSE06": 0.35, "DD-PBE0": 0.35, "HISS": 0.36}, "least": {"r²SCAN": 0.11, "HSE06": 0.43, "DD-PBE0": 0.07, "HISS": -0.07}, "most": {"r²SCAN": 1.18, "HSE06": 1.46, "DD-PBE0": 1.1, "HISS": 0.89}}, "the formation energy at charge −2, in eV": {"sites": 7, "mean": {"r²SCAN": 0.21, "HSE06": 0.28, "DD-PBE0": -0.43, "HISS": -0.72, "HSE06, relaxed": 0.2}, "standard_deviation": {"r²SCAN": 0.31, "HSE06": 0.31, "DD-PBE0": 0.32, "HISS": 0.38, "HSE06, relaxed": 0.32}, "least": {"r²SCAN": -0.23, "HSE06": -0.06, "DD-PBE0": -0.77, "HISS": -1.06, "HSE06, relaxed": -0.14}, "most": {"r²SCAN": 0.67, "HSE06": 0.82, "DD-PBE0": 0.13, "HISS": -0.02, "HSE06, relaxed": 0.74}}}